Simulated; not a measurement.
{"formula": "Hf4MnFe3", "space_group": "P4/mmm", "property": "magnetic moments under pressure", "method": {"name": "r²SCAN, from cells of slightly less and more volume with the shape and atoms relaxed, at 0 K", "program": "dft", "known_error": "In our tests of r²SCAN on three strongly magnetic metals, the net moment's fall with pressure was within 12% of the measured one in two of them, but three times too small in YFe₂, and in 29 crystals whose d ln m/d ln V was 1 or more, another meta-GGA found no magnetic order in half, and typically differed by a factor of two in the rest."}, "notes": ["The values leave out spin–orbit coupling.", "The remaining notes are on the crystal's structure and ground state.", "r²SCAN puts the magnetic metals Cr, Fe and Co too low in energy beside many of their compounds, so one that has been made can seem unstable, most of all where that element is among its competing phases.", "r²SCAN can give a metal moments that are too large, or that the real one lacks, and can choose the wrong order."], "structure": {"cell": {"a": 3.163, "c": 12.676}, "sites": [["Hf", "2g", 0, 0, 0.1338], ["Hf", "2g", 0, 0, 0.3778], ["Mn", "1c", 0.5, 0.5, 0], ["Fe", "1d", 0.5, 0.5, 0.5], ["Fe", "2h", 0.5, 0.5, 0.2541]], "relaxed_in": "r²SCAN", "starting_structure": "a calculated one from the Alexandria database"}, "values": {"log_moment_slope_with_log_volume": 2.74, "hydrostatic_bulk_modulus_GPa": 128}, "ground_state": {"method": "r²SCAN", "program": "dft", "energy_above_hull_meV_per_atom": 80, "magnetic_order": "ferrimagnetic"}, "notes_on_the_results": {"notes": ["With 2% less and more volume (steps of 0.02 in ln V), and the shape and atoms relaxed, in the same magnetic order, the pressure changes by +2.69 and −2.43 GPa, which is a bulk modulus of 128 GPa. Each 1% of volume changes a by 0.33% and c by 0.33%.", "The integral of the spin density's size, which is 0.96 μB per atom, changes by −5.64% when squeezed and by +5.32% when stretched, so d ln m/d ln V is 2.74. The net moment changes by −0.085 and +0.099 μB per formula unit."]}, "run_times": {"this_property": ["r²SCAN relaxation in a fixed cell, 5 runs (8 atoms, 676 k-points, spin-polarised): from 21 s (1 step) to 35 s (4 steps) on 16 vCPUs (AMD EPYC), summing to 2.3 min."]}}